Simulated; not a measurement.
{"formula": "Li2CrF6", "space_group": "P2_1/c", "property": "effective masses", "method": {"name": "r²SCAN+U without spin–orbit coupling or phonons, as the bare bands' conductivity masses, averaged over each edge's carriers at 300 K", "program": "The DFT code and BoltzTraP2 26.3.1"}, "notes": ["A carrier's mass is the harmonic mean over directions.", "The distance to the next band is the least at one k-point, among the states within 0.1 eV of the edge.", "A density-of-states mass is that of one band with both spins which would hold as many carriers.", "The moments are held in their order, which a real crystal may have lost at 300 K. Another order, even of nearly the same energy, can halve or double a heavy mass.", "Values are capped at 50 mₑ. A heavier mass is only rough, and the interpolation's noise can make it far too light.", "These masses can depend strongly on the U, and with the same U two codes differed by a quarter in one of our tests. Real carriers in such a crystal may hop as small polarons, which are left out.", "The remaining notes are on the crystal's structure and ground state.", "In our tests on five chlorides and bromides, the gap in r²SCAN with a U was up to 1.5 eV too narrow. We have tested no fluoride, whose gap may be several eV too narrow.", "r²SCAN+U can choose the wrong magnetic order, or give one to a crystal that really has none."], "caution": "Some of these results are doubtful; see the notes after them.", "structure": {"cell": {"a": 4.56, "b": 4.562, "c": 9.878, "beta": 116.67}, "sites": [["Li", "4e", 0.3462, -0.0015, 0.3348], ["Cr", "2a", 0, 0, 0], ["F", "4e", 0.0428, 0.6919, 0.349], ["F", "4e", 0.2799, 0.2185, 0.4988], ["F", "4e", 0.348, 0.6941, 0.655]], "relaxed_in": "r²SCAN+U (U = 1 eV on Cr)", "starting_structure": "a calculated one from the Materials Project"}, "values": {"electron_mass_mₑ": 24, "electron_masses_by_direction_mₑ": {"at 5° from c": 15, "along b": 22, "at 5° from the normal to the bc plane": "over 50"}, "electron_density_of_states_mass_mₑ": 14, "effective_density_of_conduction_states_at_300_K_per_cm3": 1.4e+21, "conduction_bottom_at": "Γ", "distance_to_the_next_conduction_band_of_its_spin_eV": 0.0, "distance_to_the_conduction_bottom_of_the_other_spin_eV": 1.52, "hole_mass_mₑ": 16, "hole_masses_by_direction_mₑ": {"along b": 10, "at 6° from the normal to the bc plane": 14, "at 6° from c": 40}, "hole_density_of_states_mass_mₑ": 11, "effective_density_of_valence_states_at_300_K_per_cm3": 9e+20, "valence_top_at": "Γ", "distance_to_the_next_valence_band_of_its_spin_eV": 0.0, "distance_to_the_valence_top_of_the_other_spin_eV": 1.24}, "ground_state": {"method": "r²SCAN+U", "program": "dft", "energy_above_hull_meV_per_atom": 0, "magnetic_order": "ferromagnetic", "kind_of_order_is_decided_in_this_method": false}, "notes_on_the_results": {"notes": ["Electrons, whose edge lies at Γ: 15.2 mₑ at 5° from c, 22.4 along b and 67 at 5° from the normal to the bc plane, with a harmonic mean of 23.9. Their density-of-states mass, that of one band with both spins which would hold as many carriers as all their valleys do, is 14.4 mₑ. At the edge's own wavevector, the next band of its spin lies 0.08 eV higher. Among the states within 0.1 eV of the edge, that vertical distance falls to zero. The other spin's edge lies about 1.52 eV higher.", "The gap of these bands, 1.14 eV, is well under HSE06's, 3.15, but HSE06 can overstate the gaps of such compounds, so either may be the nearer.", "The remaining notes are on the crystal's structure and ground state.", "The magnetic order is undecided, since the lowest states are too close to rank with confidence."], "on_the_method": {"known_error": "We have no test on magnets or on bands as narrow as its electrons' and holes', whose masses depend strongly on the functional and the U, and whose real carriers often hop as small polarons."}}, "run_times": {"this_property": ["r²SCAN+U single point with band energies, 5 runs (18 atoms, 224 k-points, spin-polarised): from 12 s (bands at 1 k-point) to 71 s (bands at 320 k-points) on 16 vCPUs, summing to 2.5 min.", "BoltzTraP2, band interpolation and Boltzmann transport (18 atoms, 6 bands, 235 irreducible k-points): 4 s on 4 vCPUs (Intel Xeon).", "Together these used 40 vCPU-minutes."]}}